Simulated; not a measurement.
{"material": "GaN with Gd on 25% of the cation sites, stress-free", "series": ["GaN with 12 X on cation sites, in a cell of 48 formula units, stress-free: the element X changes", "GaN with n Gd on cation sites, in a cell of 48 formula units, stress-free: the number n changes"], "method": "Plane-wave PAW DFT in our DFT code, with static nuclei, in a neutral periodic cell of 48 formula units, Ga36Gd12N48. Structures were searched with the learned potential PET-MAD, which also proposed the steps, and relaxed on r²SCAN+rVV10's forces at the k-point (¼, ¼, ¼). Values in r²SCAN, PBEsol and LDA are each relaxed again in that functional, on its own lattice, and HSE06's are single points on the r²SCAN+rVV10 structures. Energies, gaps and charges are taken on four k-points that include Γ, after a search for lower electronic states, which also tries spin in the main method, and in the others if the gap is narrow. A gap is between the last filled and the first empty level there, a defect's included. The smooth cutoff is centred at 570 eV, or 510 eV in HSE06. The cell's size and c/a are free, and it keeps its hexagonal shape. The cations are in one fixed quasi-random arrangement. The 4f shell of Gd is held in the core. Coordinations are Hoppe's effective ones, with their weighted bond lengths. The dopants' and vacancies' sites aren't searched again in the reversed state, so it can differ in energy. Uniform reversal is a climbing elastic band on which the columns of atoms along c are held in step. The atoms are otherwise free. A barrier is its top over the starting state. That top wasn't tested for a second unstable direction, so a lower way may lie beside it. The polarisation is half the charge that a reversal moves along c, by Berry phases. Those phases, and the images' and the reversed state's energies, are at (¼, ¼, ¼). The steepest slope is the field along c at which the band's own path would run downhill throughout. Nothing is relaxed in a field, so it only estimates the intrinsic coercive field. Real films switch by nuclei and moving walls, at lower fields. The free path holds no atoms, and its barrier depends on the cell's size. It was searched with PET-MAD, on which its way between the saddles rests. The other methods have only the saddle that is highest in the main one.", "known_errors": ["The checks against measurements give mean differences, for r²SCAN+rVV10 unless another method is named. Our marks were set beforehand. A value's is in brackets, and changes between compositions or stresses have to be within 50% of their size, with 80% going the right way.", "The polarisation, against the remanent one of AlScN, AlBN, AlYN, AlGdN, GaScN and ZnMgO films: 7% off on 15 values (mark 10%); the changes are 37% off; 6 of 6 go the right way. This met our marks.", "The steepest slope of a uniform reversal's energy against its polarisation, in stress-free cells, against alloy films' coercive fields: 4.0 times as large on 9 values (mark 50%). This missed our marks. In clamped AlScN it's 6 times. Films switch by nuclei and moving walls.", "That slope's relative changes, against those of coercive fields: the changes are 39% off; 12 of 14 go the right way. This met our marks.", "Barriers have no measured values. Other dopants weren't checked, nor the effects of vacancies.", "VASP's r²SCAN+rVV10 differs by 1% on 6 barriers (of 228 meV per formula unit on average).", "In undoped crystals, on 24 barriers (of 409 meV per formula unit on average), the differences from the RPA are 3% for r²SCAN+rVV10, 4% for r²SCAN, 8% for PBEsol, 4% for LDA and 2% for HSE06.", "The free path is searched twice, the second time harder, and the lower sound one is kept. ", "Our DFT code warns that the Berry phases' mesh is coarse, but 2×2×4 k-points changed 7 polarisations by 0.2% at most.", "Another quasi-random arrangement of the dopants changed 12 uniform barriers by 4% on average, and 19 meV per formula unit at most."], "starting_state": {"r²SCAN+rVV10": {"a_A": 3.347, "c_A": 5.305, "c_over_a": 1.585, "mean_u": 0.3848, "least_and_most_buckling_of_a_column_A": [0.26, 0.75], "volume_per_cation_site_A3": 25.74, "by_element": {"Ga": {"coordination": 4.0, "bond_A": 1.967, "bader_charge_e": 1.62}, "Gd": {"coordination": 4.0, "bond_A": 2.257, "bader_charge_e": 1.89}, "N": {"coordination": 3.6, "bond_A": 1.999, "bader_charge_e": -1.69}}}, "gap_eV": {"r²SCAN+rVV10": 2.11, "HSE06": 2.93}}, "uniform_reversal": {"by the layered hexagonal structure": {"motion": "Each buckled layer flattens, and buckles the other way.", "barrier_meV_per_formula_unit": {"r²SCAN+rVV10": 335.8, "r²SCAN": 340.4, "PBEsol": 306.4, "LDA": 318.3, "HSE06": 338.1}, "polarisation_uC_per_cm2": {"r²SCAN+rVV10": 113.8, "r²SCAN": 113.4, "PBEsol": 113.7, "LDA": 115.8}, "steepest_slope_as_a_field_there_and_back_MV_per_cm": {"r²SCAN+rVV10": [28.8, 26.8], "r²SCAN": [28.2, 26.3], "PBEsol": [26.8, 25.3], "LDA": [28.2, 26.6]}, "reversed_state's_energy_meV_per_formula_unit": {"r²SCAN+rVV10": 10.4, "r²SCAN": 10.2, "PBEsol": 9.3, "LDA": 9.8}, "r²SCAN+rVV10": {"anions'_mean_travel_against_the_cations_A": 1.221, "effective_charge_of_an_anion_over_that_travel_e": -2.99, "images": {"charge_switched_uC_per_cm2": [0.0, 5.3, 13.8, 29.0, 52.5, 81.5, 113.5, 144.5, 173.0, 196.9, 212.9, 222.1, 227.6], "energy_meV_per_formula_unit": [0.0, 12.0, 50.6, 118.8, 213.7, 300.4, 335.5, 302.9, 220.7, 128.2, 60.6, 22.3, 10.4], "largest_force_left_eV_per_A": 0.04}}, "top": {"r²SCAN+rVV10": {"a_A": 3.483, "c_A": 4.846, "c_over_a": 1.391, "mean_u": 0.4998, "least_and_most_buckling_of_a_column_A": [-0.01, 0.02], "volume_per_cation_site_A3": 25.46, "by_element": {"Ga": {"coordination": 3.5, "bond_A": 1.966, "bader_charge_e": 1.64}, "Gd": {"coordination": 4.6, "bond_A": 2.281, "bader_charge_e": 1.9}, "N": {"coordination": 3.3, "bond_A": 2.008, "bader_charge_e": -1.7}}}, "gap_eV": {"r²SCAN+rVV10": 1.38, "HSE06": 2.1}}}}, "lowest_free_path_found": {"search": "PET-MAD relaxed 10 paths, towards 1 reversed state. The one that was kept, by its r²SCAN+rVV10 top, began as the route by the layered hexagonal structure, taken by single columns. It has 18 high summits in PET-MAD, of which r²SCAN+rVV10 refined 1.", "barrier_meV_per_formula_unit": {"r²SCAN+rVV10": 88.8, "r²SCAN": 81.5, "PBEsol": 82.6, "LDA": 89.9, "HSE06": 76.1}, "r²SCAN+rVV10": {"barrier_eV_per_cell": 4.26, "barrier_over_the_lowest_uniform_one": 0.26, "columns_at_the_top": {"under a fifth of the way": 8, "on their way": 1, "over four fifths of the way": 15}}, "top": {"r²SCAN+rVV10": {"a_A": 3.361, "c_A": 5.41, "c_over_a": 1.61, "mean_u": 0.5375, "least_and_most_buckling_of_a_column_A": [-0.78, 0.77], "volume_per_cation_site_A3": 26.46, "by_element": {"Ga": {"coordination": 3.9, "bond_A": 1.959, "bader_charge_e": 1.62}, "Gd": {"coordination": 4.1, "bond_A": 2.273, "bader_charge_e": 1.92}, "N": {"coordination": 3.5, "bond_A": 1.993, "bader_charge_e": -1.7}}}, "gap_eV": {"r²SCAN+rVV10": 1.79, "HSE06": 2.57}}}, "changes": {"from": "GaN, stress-free", "the barrier to uniform reversal by the layered hexagonal structure, in meV per formula unit": {"r²SCAN+rVV10": -154.4, "r²SCAN": -155.0, "PBEsol": -161.7, "LDA": -168.7, "HSE06": -151.6, "methods_agree_on_the_sign": "yes"}, "the barrier on the lowest free path found, in meV per formula unit": {"r²SCAN+rVV10": -37.4, "r²SCAN": -38.5, "PBEsol": -35.9, "LDA": -36.7, "HSE06": -40.3, "methods_agree_on_the_sign": "yes"}, "the polarisation that reverses by the layered hexagonal structure, in μC/cm²": {"r²SCAN+rVV10": -20.4, "r²SCAN": -20.1, "PBEsol": -20.0, "LDA": -20.8, "methods_agree_on_the_sign": "yes"}}, "r²SCAN+rVV10_structure_at_the_top_by_the_layered_hexagonal_structure": {"cell_A": [[10.45, 0.0, 0.0], [0.0, 12.066, 0.0], [0.0, 0.0, 9.693]], "fractional_positions": {"Ga": "0.9928 0.0099 0.9686; 0.1503 0.2558 0.9735; 0.9982 0.1621 0.2316; 0.1624 0.4127 0.2133; 0.9947 0.0020 0.4742; 0.1508 0.2515 0.4680; 0.9882 0.1706 0.7115; 0.1469 0.4178 0.7249; 0.9949 0.4981 0.9675; 0.0053 0.6727 0.2389; 0.1542 0.9232 0.2237; 0.9940 0.4999 0.4721; 0.1581 0.7543 0.4724; 0.9913 0.6671 0.7034; 0.1534 0.9209 0.7193; 0.3244 0.1747 0.2222; 0.4992 0.4067 0.2278; 0.5079 0.2461 0.4712; 0.3320 0.4945 0.9698; 0.5078 0.7370 0.9571; 0.5056 0.9245 0.2246; 0.5101 0.7509 0.4836; 0.5104 0.9118 0.7174; 0.8410 0.2524 0.9692; 0.6730 0.1570 0.2364; 0.6736 0.9971 0.4766; 0.8322 0.2464 0.4737; 0.6779 0.1617 0.7128; 0.8406 0.4184 0.7152; 0.6742 0.5053 0.9680; 0.8350 0.7457 0.9674; 0.8437 0.9197 0.2394; 0.6747 0.4987 0.4721; 0.8386 0.7529 0.4728; 0.6852 0.6717 0.7121; 0.8408 0.9173 0.7038", "Gd": "0.1439 0.7521 0.9698; 0.3318 0.9997 0.9757; 0.5098 0.2537 0.9870; 0.3335 0.9970 0.4690; 0.3196 0.1758 0.7198; 0.5154 0.4186 0.7187; 0.3341 0.6670 0.2196; 0.3226 0.4854 0.4660; 0.3301 0.6711 0.7189; 0.6814 0.9888 0.9689; 0.8390 0.4116 0.2240; 0.6725 0.6728 0.2259", "N": "0.9978 0.0055 0.2255; 0.1556 0.2480 0.2197; 0.9981 0.1617 0.4754; 0.1359 0.4056 0.4594; 0.9959 0.0077 0.7174; 0.1324 0.2633 0.7231; 0.9939 0.1705 0.9682; 0.1590 0.4200 0.9793; 0.0190 0.5158 0.2224; 0.1541 0.7646 0.2218; 0.0022 0.6626 0.4768; 0.1439 0.9116 0.4658; 0.9961 0.5056 0.7168; 0.1416 0.7615 0.7190; 0.9724 0.6508 0.9656; 0.1445 0.9327 0.9764; 0.3344 0.0065 0.2234; 0.5015 0.2408 0.2322; 0.3270 0.1898 0.4699; 0.5224 0.4070 0.4727; 0.3286 0.9837 0.7186; 0.5213 0.2357 0.7226; 0.3111 0.1852 0.9726; 0.5056 0.4355 0.9703; 0.3333 0.4737 0.2192; 0.5006 0.7728 0.2304; 0.3299 0.6807 0.4720; 0.5222 0.9099 0.4876; 0.3111 0.4840 0.7184; 0.5258 0.7501 0.7099; 0.3436 0.6573 0.9686; 0.5024 0.8904 0.9544; 0.6720 0.9955 0.2296; 0.8350 0.2295 0.2461; 0.6662 0.1592 0.4672; 0.8336 0.4174 0.4751; 0.6779 0.9994 0.7162; 0.8297 0.2533 0.6967; 0.6951 0.1702 0.9804; 0.8363 0.4124 0.9643; 0.6494 0.4895 0.2152; 0.8566 0.7628 0.2474; 0.6714 0.6616 0.4736; 0.8356 0.9202 0.4736; 0.6961 0.5148 0.7255; 0.8386 0.7569 0.6933; 0.6747 0.6679 0.9656; 0.8605 0.8989 0.9695"}}, "run_times": ["one route's r²SCAN+rVV10 relaxations and elastic bands in our DFT code, with starts and steps from PET-MAD (96 atoms): 1,218 s on 4 vCPUs (AMD EPYC).", "a search for paths with PET-MAD, and its r²SCAN+rVV10 saddles in our DFT code, 2 runs (96 atoms): 2,177 to 3,658 s each on 16 vCPUs (AMD EPYC).", "r²SCAN+rVV10 single points in our DFT code, with a search for lower electronic states and Bader charges (96 atoms): 396 s on 16 vCPUs (AMD EPYC).", "the phases, bands and saddle relaxed again in r²SCAN, in our DFT code, with steps from PET-MAD (96 atoms): 658 s on 8 vCPUs (AMD EPYC).", "r²SCAN single points in our DFT code, with a search for lower electronic states (96 atoms): 164 s on 16 vCPUs (AMD EPYC).", "the phases, bands and saddle relaxed again in PBEsol, in our DFT code, with steps from PET-MAD (96 atoms): 393 s on 8 vCPUs (AMD EPYC).", "PBEsol single points in our DFT code, with a search for lower electronic states (96 atoms): 130 s on 16 vCPUs (AMD EPYC).", "the phases, bands and saddle relaxed again in LDA, in our DFT code, with steps from PET-MAD (96 atoms): 452 s on 8 vCPUs (AMD EPYC).", "LDA single points in our DFT code, with a search for lower electronic states (96 atoms): 107 s on 16 vCPUs (AMD EPYC).", "HSE06 single points in our DFT code, with a search for lower electronic states (96 atoms): 81 s on one H200.", "r²SCAN+rVV10 single points in our DFT code, with a search for lower electronic states and Berry phases (96 atoms): 380 s on 8 vCPUs (AMD EPYC).", "r²SCAN single points in our DFT code, with a search for lower electronic states and Berry phases (96 atoms): 258 s on 16 vCPUs (AMD EPYC).", "PBEsol single points in our DFT code, with a search for lower electronic states and Berry phases (96 atoms): 173 s on 16 vCPUs (AMD EPYC).", "LDA single points in our DFT code, with a search for lower electronic states and Berry phases (96 atoms): 162 s on 16 vCPUs (AMD EPYC)."]}